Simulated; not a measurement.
{"formula": "Ac2SnO2", "space_group": "I4/mmm", "property": "orbital make-up of the electronic states", "method": {"name": "r²SCAN+rVV10, with Löwdin's projections of the states", "program": "our DFT code", "known_error": "In our tests on 61 crystals, our DFT code and VASP agreed within 0.05 eV on a centre and 1 point on a share nine times in ten, but another choice of orbitals often changes a share by 10 to 60% of itself, and typically moves a centre by 0.1 eV, or by 0.3 for an early metal's d and 0.7 for a metal's p."}, "notes": ["Our DFT code projects the states on free atoms' orbitals, made orthogonal by Löwdin's method, and our own script averages over energy, so counts and shares are approximate.", "A shell's centre is the mean energy of the middle 80% of its filled states, over all its element's atoms, and its marks are the means around their 10% and 90% points. Its count includes its share of the bonds, so a formally empty shell has one too.", "What a shell has below the lowest energy that is counted, as in the 2s bands of N, O and F, is left out, so its count can be short.", "Energies are from the valence-band top, and states are counted down to −12 eV, or −17 for Sn 5s. A shell may have gaps between its marks, so its centre is a mean and needn't be a level. Weight in a distant band can pull a mark far out, and the centre too.", "The shares of the highest filled and the lowest empty state are means over any states that are degenerate with them. Those within 0.3 eV can differ, since a flatter band nearby can outweigh that state.", "The rest of the states lies in shells that aren't named, such as most elements' outer s, or in no orbital, as between the atoms. Most metals' empty p shells aren't projected on, so their neighbours' counts and shares take in part of that weight.", "The d shell of Ac is wide enough to take in part of the neighbours' states, so its weight in the filled states can be too high.", "The f shell of Ac is empty in the free atom, so its count is mixed in from other states, and its weight in the filled states depends much on the projection.", "r²SCAN puts the empty f levels of Ac too low, so their share of the lowest empty states can be too high.", "These states are calculated without spin–orbit coupling, which would split Sn 5p, and could mix or swap the make-up of the band edges.", "The remaining notes are on the crystal's structure and ground state.", "The ground state's two gaps alone don't show whether spin–orbit coupling has inverted the bands.", "r²SCAN+rVV10 can choose the wrong magnetic order, or give one to a crystal that really has none."], "caution": "The crystal's structure or ground state is in some doubt; see the notes after the results.", "values": {"filled_shells": {"Ac 6d": {"electrons_per_atom": 1.3, "centre_eV": -3.32, "lower_mark_eV": -5.4, "upper_mark_eV": -0.4}, "Ac 5f": {"electrons_per_atom": 0.4, "centre_eV": -2.95, "lower_mark_eV": -4.9, "upper_mark_eV": -0.4}, "Sn 5s": {"electrons_per_atom": 1.5, "centre_eV": -6.34, "lower_mark_eV": -7.0, "upper_mark_eV": -5.0}, "Sn 5p": {"electrons_per_atom": 2.7, "centre_eV": -0.76, "lower_mark_eV": -1.9, "upper_mark_eV": -0.2}, "O 2p": {"electrons_per_atom": 4.5, "centre_eV": -3.58, "lower_mark_eV": -4.2, "upper_mark_eV": -2.7}}, "shares_within_0.3_eV_of_the_valence_band_top_percent": {"Sn 5p": 60, "Ac 6d": 21, "O 2p": 6, "Ac 5f": 6, "the rest": 6}, "shares_within_0.3_eV_of_the_conduction_band_bottom_percent": {"Sn 5p": 62, "Ac 6d": 20, "Ac 5f": 7, "Sn 5s": 3, "O 2p": 2, "the rest": 5}, "shares_of_the_highest_filled_state_percent": {"Sn 5p": 60, "Ac 6d": 17, "O 2p": 11, "Ac 5f": 8, "the rest": 5}, "shares_of_the_lowest_empty_state_percent": {"Sn 5p": 62, "Ac 6d": 22, "Ac 5f": 9, "O 2p": 3, "the rest": 4}}, "structure": {"cell": {"a": 4.123, "c": 15.258}, "sites": [["Ac", "4e", 0, 0, 0.3359], ["Sn", "2a", 0, 0, 0], ["O", "4d", 0, 0.5, 0.25]], "relaxed_in": "r²SCAN+rVV10", "starting_structure": "a calculated one from the Alexandria database"}, "ground_state": {"method": "r²SCAN+rVV10", "program": "our DFT code", "energy_above_hull_meV_per_atom": 0, "magnetic_order": "antiferromagnetic"}, "notes_on_the_results": {"notes": ["The remaining notes are on the crystal's structure and ground state.", "In r²SCAN+rVV10, a gap as narrow as this crystal's is often half the real one, or less."]}, "run_times": {"this_property": ["Our DFT code, r²SCAN+rVV10 single point with density of states (10 atoms, 180 k-points, 10×10×10 k-mesh for the density of states, spin-polarised): 74 s on 16 vCPUs (Intel Xeon)."]}}